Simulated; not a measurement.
{"formula": "RbPb2InCl8", "space_group": "P2/m", "property": "orbital make-up of the electronic states", "method": {"name": "r²SCAN+rVV10, with Löwdin's projections of the states", "program": "our DFT code", "known_error": "In our tests on 61 crystals, our DFT code and VASP agreed within 0.05 eV on a centre and 1 point on a share nine times in ten, but another choice of orbitals often changes a share by 10 to 60% of itself, and typically moves a centre by 0.1 eV, or by 0.3 for an early metal's d and 0.7 for a metal's p."}, "notes": ["Our DFT code projects the states on free atoms' orbitals, made orthogonal by Löwdin's method, and our own script averages over energy, so counts and shares are approximate.", "A shell's centre is the mean energy of the middle 80% of its filled states, over all its element's atoms, and its marks are the means around their 10% and 90% points. Its count includes its share of the bonds, so a formally empty shell has one too.", "Energies are from the valence-band top, and states are counted down to −17 eV. A shell may have gaps between its marks, so its centre is a mean and needn't be a level. Weight in a distant band can pull a mark far out, and the centre too.", "The shares of the highest filled and the lowest empty state are means over any states that are degenerate with them. Those within 0.3 eV can differ, since a flatter band nearby can outweigh that state.", "The rest of the states lies in shells that aren't named, such as most elements' outer s, or in no orbital, as between the atoms. Most metals' empty p shells aren't projected on, so their neighbours' counts and shares take in part of that weight.", "These states are calculated without spin–orbit coupling, which would split In 5p, Pb 6p and Rb 4p.", "The remaining notes are on the crystal's structure and ground state.", "Without spin–orbit coupling, the gap in r²SCAN+rVV10 of a halide of Tl or Pb is typically about 10% too narrow.", "With spin–orbit coupling a gap in r²SCAN+rVV10 is usually too narrow, so it needn't be nearer the real one than the gap without."], "values": {"filled_shells": {"Rb 4p": {"electrons_per_atom": 6.0, "centre_eV": -8.69, "lower_mark_eV": -8.7, "upper_mark_eV": -8.6}, "Pb 6s": {"electrons_per_atom": 2.0, "centre_eV": -6.05, "lower_mark_eV": -7.6, "upper_mark_eV": -0.5}, "Pb 6p": {"electrons_per_atom": 1.2, "centre_eV": null, "lower_mark_eV": null, "upper_mark_eV": -1.8}, "In 5s": {"electrons_per_atom": 0.8, "centre_eV": -6.58, "lower_mark_eV": -14.6, "upper_mark_eV": -4.6}, "In 5p": {"electrons_per_atom": 1.4, "centre_eV": null, "lower_mark_eV": null, "upper_mark_eV": -2.6}, "Cl 3p": {"electrons_per_atom": 5.5, "centre_eV": -1.75, "lower_mark_eV": -3.5, "upper_mark_eV": -0.8}}, "shares_within_0.3_eV_of_the_valence_band_top_percent": {"Cl 3p": 79, "Pb 6s": 19, "Pb 6p": 1, "the rest": 1}, "shares_within_0.3_eV_of_the_conduction_band_bottom_percent": {"In 5s": 35, "Pb 6p": 28, "Cl 3p": 23, "the rest": 13}, "shares_of_the_highest_filled_state_percent": {"Cl 3p": 80, "Pb 6s": 19, "the rest": 1}, "shares_of_the_lowest_empty_state_percent": {"In 5s": 34, "Pb 6p": 31, "Cl 3p": 21, "Pb 6s": 1, "the rest": 13}}, "structure": {"cell": {"a": 6.415, "b": 8.796, "c": 6.534, "beta": 90.61}, "sites": [["Rb", "1a", 0, 0, 0], ["Pb", "2l", 0.5, 0.255, 0.5], ["In", "1b", 0, 0.5, 0], ["Cl", "2m", 0.2582, 0, 0.6001], ["Cl", "2n", 0.2178, 0.5, 0.6728], ["Cl", "4o", 0.2411, 0.297, 0.1385]], "relaxed_in": "r²SCAN+rVV10", "starting_structure": "a calculated one from the Alexandria database"}, "ground_state": {"method": "r²SCAN+rVV10", "program": "our DFT code", "energy_above_hull_meV_per_atom": 88, "magnetic_order": "none"}, "notes_on_the_results": {"notes": ["Part of Pb 6p lies far down, among the s bands, which pull its lower mark down to −14.2 eV, and can pull its centre too, which comes out at −4.21 eV, so neither is given as a value.", "Part of In 5p lies far down, among the s bands, which pull its lower mark down to −14.3 eV, and can pull its centre too, which comes out at −7.54 eV, so neither is given as a value.", "The highest energy at which Rb 4p holds most of the states is −8.64 eV, and the next band begins 1.30 eV above that."]}, "run_times": {"this_property": ["Our DFT code, r²SCAN+rVV10 single point with density of states (12 atoms, 48 k-points, 567-point k-mesh for the density of states): 31 s on 16 vCPUs (Intel Xeon)."]}}